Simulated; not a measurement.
{"step": "Si–Si + H₂ → Si–H + H–Si", "site": "one of the stack's own Si–Si bonds", "place": "1.2 Å into the Si from interface 1, Si(001) under nitrided SiO₂", "stack": "nitrided SiO₂ on Si(001)", "series": ["the reactions of one bond (at Si128–Si129, one of the stack's own Si–Si bonds) in a stack of nitrided SiO₂ on Si(001), by the reagent"], "model": "The clean cell has 262 atoms and is 12.2 × 12.2 Å in the plane. It repeats 18 Å of Si and 12 Å of amorphous SiO₂, with no vacuum. In the plane the Si has r²SCAN's lattice constant (a = 5.444 Å). The film is one small, fully bonded network of about 2.3 g/cm³, which stands in for the glass. It has six N atoms near interface 1 and three near interface 2, but its band edges and permittivity are taken as the pure oxide's. The channel's atoms with one, two and three bonds to O or N number 4, 4 and 2 at interface 1, and 4, 6 and 1 at interface 2. The cell is one of 48 networks that were annealed by switching bonds under a model of springs, with five H atoms on chosen sorts of site. The learned potential PET-MAD relaxed the lowest, and r²SCAN chose among eight for a low energy, a clean gap, a small field in the channel and a usual density. The cell was aged until 47 anneals and pushes with PET-MAD proposed nothing that r²SCAN put 0.01 eV lower. r²SCAN then relaxed its atoms and its period. A real interface has many local structures, and this is only one.", "method": "Plane-wave PAW DFT in our DFT code, with waves that fade out about a cutoff of 510 eV and end at 561, the one k-point (¼, ¼, ¼) and 0.01 eV of Gaussian smearing. A model of springs sketched routes for this step, with its possible partners and the sides from which they meet. A learned potential followed those, and proposed 2 routes. The meta-GGA r²SCAN took a single point at each one's top, and relaxed the ends of each, with all atoms free in a fixed lattice. It ran a climbing-image nudged elastic band of five inner images on 2 of them, and the one with about the lowest top is given, with a preference for the named bonds and for low ends. The screened hybrid HSE06 then relaxed that route's ends and band again. The values in the double range-separated hybrid HISS are single points on HSE06's structures. The values in r²SCAN+rVV10 and the GGA RPBE are single points on r²SCAN's structures. The periodic images of each stage's fitted dipole are removed by this study's own model of layered dielectrics. Every functional's start, top and end were solved with a search for lower electronic states. This is one step at one site of one model, and another mechanism can be lower. The energies have no vibrations, tunnelling or temperature.", "known_errors": "Against 10 measured activation energies of H₂'s reaction with dangling bonds and of the H's loss, with zero-point terms, HSE06 was 0.35 eV off on average (16% of their size). That missed our marks, but beat predicting no change between like cases. The others' mean misses were: HISS 0.36 eV (17%), r²SCAN 0.39 eV (18%). At the Si and Ge of a channel, its barriers counted from H₂ in the gas were on average 0.33 eV too low (21%), and its energies to free an H atom 0.48 eV too high (18%). Some of the measured barriers count from H₂ dissolved in the oxide, which could move that first error by 0.1 eV (6%) either way. Those are all in Si, SiGe, SiC or SiO₂, and no other material's, passivant's or step's energy was checked. In 162 cases drawn at random, a wider search from another seed found a top over 0.1 eV lower in r²SCAN for 11, by up to 1.05 eV (65% of its barrier). In 124 cases, VASP's r²SCAN barrier on the same structures differed by 0.01 eV on average (0.9%).", "conventions": "The reaction energy is the end's less the start's. Each is this route's own local minimum, with the reactants or the products side by side, and their lowest form can lie well under it. Atoms keep their numbers in the clean stack, but for added ones and the site's own H, which follow those, and z runs across the layers. Each near atom is given in one periodic image, so a bond may cross the cell's edge. An IAO charge is an atom's charge in our DFT code's intrinsic atomic orbitals.", "bonds_in_HSE06": {"broken": ["Si128–Si129", "H263–H264"], "formed": ["Si128–H263", "Si129–H264"]}, "barrier_eV": {"HSE06": 2.22, "HISS": 2.38, "r²SCAN": 2.16, "r²SCAN+rVV10": 2.16, "RPBE": 2.14}, "reverse_barrier_eV": {"HSE06": 1.25, "HISS": 1.47, "r²SCAN": 1.17, "r²SCAN+rVV10": 1.16, "RPBE": 1.04}, "reaction_energy_eV": {"HSE06": 0.97, "HISS": 0.91, "r²SCAN": 0.98, "r²SCAN+rVV10": 1.0, "RPBE": 1.11}, "eV over the neutral site alone and H₂ in the gas": {"start": {"HSE06": 0.11, "HISS": 0.08, "r²SCAN": 0.03, "r²SCAN+rVV10": -0.07, "RPBE": 0.31}, "top": {"HSE06": 2.33, "HISS": 2.46, "r²SCAN": 2.19, "r²SCAN+rVV10": 2.09, "RPBE": 2.46}, "end": {"HSE06": 1.08, "HISS": 0.98, "r²SCAN": 1.02, "r²SCAN+rVV10": 0.93, "RPBE": 1.42}}, "agreement_of_the_functionals": {"spread_of_the_barrier": "0.24 eV, or 11% of HSE06's barrier", "all_give_the_reaction_energy_one_sign": true}, "paths": {"HSE06": {"distance_along_it_angstrom": [0.0, 0.81, 1.41, 2.23, 2.99, 4.08, 5.09], "uncorrected_energy_eV": [0.0, 0.05, 0.22, 0.89, 2.22, 1.15, 0.97], "lengths_angstrom": {"Si128–Si129": [2.52, 2.52, 2.54, 2.69, 2.95, 3.41, 3.49], "Si128–H263": [3.31, 3.08, 2.77, 2.26, 1.7, 1.51, 1.49], "Si129–H264": [3.21, 2.71, 2.46, 2.19, 1.79, 1.49, 1.48], "H263–H264": [0.74, 0.74, 0.75, 0.76, 1.14, 1.88, 1.94]}}, "r²SCAN": {"distance_along_it_angstrom": [0.0, 0.65, 1.49, 2.18, 2.91, 3.85, 4.8], "uncorrected_energy_eV": [0.0, 0.04, 0.31, 0.94, 2.16, 1.2, 0.98], "lengths_angstrom": {"Si128–Si129": [2.52, 2.53, 2.57, 2.71, 2.95, 3.36, 3.45], "Si128–H263": [3.25, 3.15, 2.7, 2.25, 1.71, 1.52, 1.5], "Si129–H264": [3.14, 2.76, 2.4, 2.16, 1.8, 1.51, 1.49], "H263–H264": [0.74, 0.74, 0.74, 0.76, 1.14, 1.86, 1.95]}}}, "hydrogen's_vibrations_in_r²SCAN": {"moving_atoms_with_all_others_held": ["H263", "H264"], "harmonic_modes_per_cm": {"start": [116, 224, 252, 330, 381, 4405], "top": ["1182i", 706, 898, 1006, 1354, 1638], "end": [541, 698, 860, 1002, 2018, 2074], "H₂ in the gas": [4437]}, "zero_point_energy_to_add_eV": {"barrier": {"H": -0.007, "D": -0.005}, "top_over_H₂_in_the_gas": {"H": 0.07, "D": 0.05}, "reverse_barrier": {"H": -0.099, "D": -0.07}, "reaction_energy": {"H": 0.092, "D": 0.065}}}, "rates": {"about": "Estimates as (kT/h) exp(−barrier/kT), with any zero-point term above, and with no entropy or tunnelling. They are for atoms that already lie as at that end, so the supply of a reactant isn't in them. A barrier under 0.15 eV has none, nor has a path with no top between its ends, or an end that is held or that lies over a dip. The isotope ratio is from the harmonic partition functions of the modes above. An error of 0.1 eV is a factor of 18 at 125 °C, and of 6 at 400 °C.", "forward at 125 °C": {"log10_per_second": {"HSE06": -15.1, "HISS": -17.1, "r²SCAN": -14.3, "r²SCAN+rVV10": -14.3, "RPBE": -14.1}, "spread_in_decades": 3.0, "rate_over_that_with_D_for_every_moving_H": 2.6}, "forward at 400 °C": {"log10_per_second": {"HSE06": -3.4, "HISS": -4.6, "r²SCAN": -3.0, "r²SCAN+rVV10": -3.0, "RPBE": -2.8}, "spread_in_decades": 1.8, "rate_over_that_with_D_for_every_moving_H": 2.3}, "reverse at 125 °C": {"log10_per_second": {"HSE06": -1.7, "HISS": -4.4, "r²SCAN": -0.6, "r²SCAN+rVV10": -0.5, "RPBE": 1.0}, "spread_in_decades": 5.4, "rate_over_that_with_D_for_every_moving_H": 2.6}, "reverse at 400 °C": {"log10_per_second": {"HSE06": 4.5, "HISS": 2.9, "r²SCAN": 5.1, "r²SCAN+rVV10": 5.2, "RPBE": 6.1}, "spread_in_decades": 3.2, "rate_over_that_with_D_for_every_moving_H": 1.9}}, "electrons_in_HSE06": {"gap of Si, eV": 1.13, "start": {"iao_charges": {"H263": 0.01, "H264": -0.02, "Si128": 0.41, "Si129": 0.53}}, "top": {"iao_charges": {"H263": -0.16, "H264": 0.03, "Si128": 0.63, "Si129": 0.52}, "localised orbitals over the valence edge of Si": [{"eV": -0.17, "spin": "both", "filling": 1.0, "largest_shares": {"H263": 0.09, "Si117": 0.09, "Si128": 0.05, "Si112": 0.05}}]}, "end": {"iao_charges": {"H263": -0.15, "H264": -0.15, "Si128": 0.57, "Si129": 0.67}}}, "ends_in_HSE06": {"start": [{"atom": "H263", "bonds_angstrom": {"H264": 0.743}}, {"atom": "H264", "bonds_angstrom": {"H263": 0.743}}, {"atom": "Si128", "bonds_angstrom": {"N142": 1.766, "Si117": 2.352, "Si112": 2.377, "Si129": 2.516}, "bond_angles_degrees": [102.6, 103.6, 104.7, 107.7, 115.5, 121.0]}, {"atom": "Si129", "bonds_angstrom": {"O240": 1.678, "Si118": 2.355, "Si119": 2.358, "Si128": 2.516}, "bond_angles_degrees": [103.5, 105.0, 108.2, 108.7, 109.9, 121.0]}], "end": [{"atom": "H263", "bonds_angstrom": {"Si128": 1.494}}, {"atom": "H264", "bonds_angstrom": {"Si129": 1.479}}, {"atom": "Si128", "bonds_angstrom": {"H263": 1.494, "N142": 1.753, "Si112": 2.329, "Si117": 2.385}, "bond_angles_degrees": [85.8, 100.2, 101.2, 107.0, 129.8, 137.4]}, {"atom": "Si129", "bonds_angstrom": {"H264": 1.479, "O240": 1.66, "Si118": 2.289, "Si119": 2.364}, "bond_angles_degrees": [84.2, 104.7, 110.9, 115.2, 115.5, 120.4]}]}, "near_atoms_in_HSE06_angstrom": {"start": {"H264": [1.24, 0.68, 1.56], "H263": [1.13, 0.05, 1.95], "Si128": [-0.3, -1.43, -0.65], "Si129": [-1.06, 0.97, -0.67], "O240": [-1.41, 1.78, 0.76], "N142": [-0.45, -2.26, 0.9], "O228": [-2.22, -0.34, 1.94], "Si119": [0.62, 2.12, -1.85], "Si112": [1.77, -1.38, -1.82], "Si174": [-2.04, 1.26, 2.16], "O252": [3.19, 0.98, -0.1], "Si157": [-1.94, -1.94, 1.75], "Si110": [1.22, 0.38, -3.3], "Si117": [-1.88, -2.48, -2.04], "Si121": [2.64, 2.43, -0.65], "Si123": [3.63, -0.52, -0.62], "O210": [0.92, -1.94, 3.07], "Si160": [0.77, -3.05, 1.87], "Si118": [-3.01, 0.92, -1.99], "O195": [2.17, -3.14, 1.06], "N139": [-1.04, 1.87, 3.46], "H132": [0.37, -4.15, -0.4], "O235": [2.47, 3.43, 0.63], "Si108": [-2.46, -0.78, -3.49], "O246": [1.46, 2.93, 2.97], "Si185": [-0.35, -1.95, 4.08], "Si127": [-3.79, -2.39, -0.66], "Si124": [-4.66, -0.16, -0.73], "O215": [-0.59, -0.54, 4.73]}, "top, those over 0.1 Å from the start": {"H264": [0.0, 0.0, 0.0], "H263": [0.85, -0.59, 0.47], "Si128": [-0.11, -1.57, -0.53], "Si129": [-1.14, 1.19, -0.71], "O240": [-1.51, 1.9, 0.76], "N142": [-0.52, -2.47, 0.92], "O228": [-2.15, -0.35, 1.85], "Si117": [-1.87, -2.44, -1.95]}, "end, those over 0.1 Å from the start": {"H264": [-1.45, -0.03, -0.59], "H263": [0.37, -0.39, -0.04], "Si128": [0.0, -1.74, -0.56], "Si129": [-1.42, 1.44, -0.74], "O240": [-1.62, 2.03, 0.8], "N142": [-0.44, -2.54, 0.94], "O228": [-2.08, -0.34, 1.85], "Si112": [1.88, -1.55, -1.92], "O252": [3.08, 0.9, -0.14], "Si117": [-1.82, -2.38, -1.97], "Si160": [0.81, -3.16, 1.95], "Si118": [-3.23, 1.11, -2.1], "O195": [2.19, -3.24, 1.11], "Si108": [-2.45, -0.68, -3.43]}}, "other_routes_in_r²SCAN": ["Its top lies 0.16 eV under the given one's, and in it Si118–Si129 also breaks, Si128–H132 also breaks, Si128–Si129 doesn't change as named and Si118–H263 also forms."], "run_times": ["r²SCAN relaxation in our DFT code (262 atoms): 54 s on 16 vCPUs (AMD EPYC).", "r²SCAN single point with a search for lower states in our DFT code, 4 runs (262 to 264 atoms): 115 to 228 s each on 16 vCPUs (AMD EPYC, Intel Xeon).", "sketches of the reaction's routes from a model of springs: 2 s on 2 vCPUs (AMD EPYC).", "searches for saddles and their ends with a learned potential, and not DFT (264 atoms): 23 s on one shared H100.", "r²SCAN single point in our DFT code, 2 runs (264 atoms): 43 to 55 s each on 16 vCPUs (AMD EPYC, Intel Xeon).", "r²SCAN relaxation of a reaction's end in our DFT code, 4 runs (264 atoms): 85 to 101 s each on 16 vCPUs (AMD EPYC).", "r²SCAN elastic band in our DFT code, 2 runs (264 atoms): 977 to 1,486 s each on 16 vCPUs (Intel Xeon).", "HSE06 relaxation in our DFT code (262 atoms): 19 s on one H200.", "HSE06 single point with a search for lower states in our DFT code, 4 runs (262 to 264 atoms): 32 to 44 s each on one H200.", "HSE06 relaxation of a reaction's end in our DFT code, 2 runs (264 atoms): 13 s each on one H200.", "HSE06 elastic band in our DFT code (264 atoms): 87 s on one H200.", "HISS single point with a search for lower states in our DFT code, 4 runs (262 to 264 atoms): 48 to 62 s each on one H200.", "RPBE single point with a search for lower states in our DFT code, 4 runs (262 to 264 atoms): 96 to 144 s each on 16 vCPUs (AMD EPYC, Intel Xeon).", "r²SCAN+rVV10 single point with a search for lower states in our DFT code, 4 runs (262 to 264 atoms): 92 to 157 s each on 16 vCPUs (AMD EPYC, Intel Xeon).", "r²SCAN displacements of hydrogen in our DFT code, 3 runs (264 atoms): 272 to 446 s each on 16 vCPUs (AMD EPYC, Intel Xeon)."]}